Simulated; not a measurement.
{"series": "Loss of cod from Ir(cod)Z as a neutral molecule, in the gas", "what_changes": "the ligand Z, which stays", "about": "These values are gathered from the members' own records, and the series may have further members that aren't given here. A pair of members is compared in the methods that have both. The methods disagree on it if two put it in opposite orders, each by more than any stated margin, and it's otherwise too close to tell if one is within that margin. Signs are counted likewise. A percentage is null where the mean size is within the margin. Agreement between methods doesn't show that they're right.", "quantities": [{"quantity": "the reaction's enthalpy at 298 K, in kJ/mol", "methods_and_checks": ["Single points, in Gaussian bases, on PBE0-D3(BJ) structures, with shared vibrational and spin–orbit terms. CCSD(T) is in a triple-zeta basis, with MP2's correction to quadruple zeta. A member may never have been made. The check that follows covers only the members that are marked as within it. On 25 measured binding enthalpies of neutral ligands (mostly CO on transition metals, and amines and ethers on group 13), ωB97M-V is off by a mean of 13 kJ/mol (12%), and misses the marks that were set beforehand."], "members": [{"member": "IrCp(cod) (Z = Cp)", "ωB97M-V": 486.9, "PBE0-D3(BJ)": 501.4, "r²SCAN-D4": 494.7, "ωB97M(2)": 535.3, "CCSD(T)": 508.4}, {"member": "Ir(MeCp)(cod) (Z = MeCp, methylcyclopentadienyl)", "ωB97M-V": 490.4, "PBE0-D3(BJ)": 502.6, "r²SCAN-D4": 493.4, "ωB97M(2)": 536.9, "CCSD(T)": 509.3}, {"member": "Ir(EtCp)(cod) (Z = EtCp, ethylcyclopentadienyl)", "ωB97M-V": 489.3, "PBE0-D3(BJ)": 501.2, "r²SCAN-D4": 491.8, "ωB97M(2)": 534.1, "CCSD(T)": 506.8}, {"member": "Ir(C5Me5)(cod) (Z = C5Me5, pentamethylcyclopentadienyl)", "ωB97M-V": 492.4, "PBE0-D3(BJ)": 498.2, "r²SCAN-D4": 481.3, "ωB97M(2)": 529.5}, {"member": "Ir(allyl)(cod) (Z = allyl, allyl)", "ωB97M-V": 377.7, "PBE0-D3(BJ)": 390.6, "r²SCAN-D4": 398.2, "ωB97M(2)": 408.8, "CCSD(T)": 378.0}, {"member": "IrCl(cod) (Z = Cl)", "note": "ωB97M-V's reaction energy is 50 kJ/mol below CCSD(T)'s 483 (both electronic), so the main value is unsure. IrCl has a degenerate ground state, whose spin–orbit lowering (about 63 kJ/mol to first order) is treated only roughly, and may be missed in part or wholly. Every method shares that error.", "ωB97M-V": 396.5, "PBE0-D3(BJ)": 435.8, "r²SCAN-D4": 443.6, "ωB97M(2)": 464.6, "CCSD(T)": 446.1}, {"member": "Ir(acac)(cod) (Z = acac, acetylacetonato)", "ωB97M-V": 478.2, "PBE0-D3(BJ)": 491.6, "r²SCAN-D4": 494.8, "ωB97M(2)": 515.3, "CCSD(T)": 496.0}, {"member": "Ir(hfac)(cod) (Z = hfac, hexafluoroacetylacetonato)", "ωB97M-V": 483.8, "PBE0-D3(BJ)": 494.7, "r²SCAN-D4": 496.5, "ωB97M(2)": 517.4}, {"member": "Ir(thd)(cod) (Z = thd, 2,2,6,6-tetramethyl-3,5-heptanedionato)", "ωB97M-V": 481.1, "PBE0-D3(BJ)": 493.9, "r²SCAN-D4": 496.2, "ωB97M(2)": 516.5}, {"member": "Ir(Me-amd)(cod) (Z = Me-amd, N,N'-dimethylacetamidinato)", "ωB97M-V": 466.3, "PBE0-D3(BJ)": 485.2, "r²SCAN-D4": 492.6, "ωB97M(2)": 507.1, "CCSD(T)": 487.0}, {"member": "Ir(iPr-amd)(cod) (Z = iPr-amd, N,N'-diisopropylacetamidinato)", "ωB97M-V": 461.7, "PBE0-D3(BJ)": 479.4, "r²SCAN-D4": 482.6, "ωB97M(2)": 500.8}], "agreement": {"margin": 4.0, "all methods": {"on_each_member's_sign": {"agree": 11, "disagree": 0}, "on_each_pair's_order": {"agree": 26, "disagree": 7, "too_close_to_tell": 22}}, "PBE0-D3(BJ) against ωB97M-V": {"on_each_member's_sign": {"agree": 11, "disagree": 0}, "on_each_pair's_order": {"agree": 44, "disagree": 0, "too_close_to_tell": 11}, "mean_difference": 15.5, "mean_absolute_difference_as_percent_of_the_mean_size": 3.3, "mean_absolute_difference_in_changes_between_members_as_percent_of_their_mean_size": 20.6}, "r²SCAN-D4 against ωB97M-V": {"on_each_member's_sign": {"agree": 11, "disagree": 0}, "on_each_pair's_order": {"agree": 26, "disagree": 7, "too_close_to_tell": 22}, "mean_difference": 14.7, "mean_absolute_difference_as_percent_of_the_mean_size": 3.6, "mean_absolute_difference_in_changes_between_members_as_percent_of_their_mean_size": 43.5}, "ωB97M(2) against ωB97M-V": {"on_each_member's_sign": {"agree": 11, "disagree": 0}, "on_each_pair's_order": {"agree": 45, "disagree": 1, "too_close_to_tell": 9}, "mean_difference": 42.0, "mean_absolute_difference_as_percent_of_the_mean_size": 9.1, "mean_absolute_difference_in_changes_between_members_as_percent_of_their_mean_size": 27.5}, "CCSD(T) against ωB97M-V": {"on_each_member's_sign": {"agree": 7, "disagree": 0}, "on_each_pair's_order": {"agree": 18, "disagree": 0, "too_close_to_tell": 3}, "mean_difference": 20.9, "mean_absolute_difference_as_percent_of_the_mean_size": 4.6, "mean_absolute_difference_in_changes_between_members_as_percent_of_their_mean_size": 29.2}}}]}